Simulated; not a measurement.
{"formula": "FeNiCu2", "space_group": "Pmm2", "property": "magnetic ground state among collinear orders", "method": {"name": "r²SCAN", "program": "dft", "known_error": "On metals of V to Ni other than oxides and halides in our tests, it told rightly whether a magnet has a net moment or is an antiferromagnet in 82 of 96, made strong magnets' net moments 14% too large on average, and gave moments to 13 of 22 that have no magnetic order. Its competing phases and elements may have used any of our builds. Put on one zero, their energies agreed within 0.13 meV per atom in nine of ten, but about one magnetic run in fifty ended in another state."}, "notes": ["The moments are spins alone, and a site's is that within a sphere whose radius is about 0.4 of its atom's shortest bond.", "A label such as Cu2 counts that element's sites, in the structure's order.", "r²SCAN puts the magnetic metals Cr, Fe and Co too low in energy beside many of their compounds, so one that has been made can seem unstable, most of all where that element is among its competing phases.", "Plain r²SCAN's moments in the antiferromagnetic metals that we tested were about right where the measured ones are large, but 1 to 2 μB too high where those are about 2 μB or less. Plain r²SCAN also gives moments, small or large, to many metals that have no magnetic order."], "caution": "Some of these results are doubtful; see the notes after them.", "structure": {"cell": {"a": 2.523, "b": 3.537, "c": 5.092}, "sites": [["Fe", "1a", 0, 0, 0], ["Ni", "1d", 0.5, 0.5, 0.2342], ["Cu", "1a", 0, 0, 0.4917], ["Cu", "1d", 0.5, 0.5, 0.7351]], "relaxed_in": "r²SCAN", "starting_structure": "a calculated one from the Alexandria database"}, "values": {"magnetic_order": "antiferromagnetic", "kind_of_order_is_decided_in_this_method": false, "net_moment_μB_per_formula_unit": 0.0, "site_moments_μB": {"Fe": [3.04, -3.04], "Ni": [0.64, -0.64], "Cu2": [0.06, -0.06]}, "list_of_orders": [{"order": "parallel spins", "energy_meV_per_magnetic_atom": 0}, {"order": "the ground state's order (spins opposed in none of the Fe–Fe pairs at 2.52 Å, none at 3.55 Å and all at 5.09 Å)", "energy_meV_per_magnetic_atom": 0.9}, {"order": "spins opposed in half of the Fe–Fe pairs at 2.52 Å, none at 3.55 Å and all at 5.09 Å", "energy_meV_per_magnetic_atom": 63}, {"order": "spins opposed in half of the Fe–Fe pairs at 2.52 Å, none at 3.55 Å and none at 5.09 Å", "energy_meV_per_magnetic_atom": 69}, {"order": "spins opposed in all of the Fe–Fe pairs at 2.52 Å, none at 3.55 Å and all at 5.09 Å", "energy_meV_per_magnetic_atom": 134}]}, "ground_state": {"method": "r²SCAN", "program": "dft", "energy_above_hull_meV_per_atom": 93}, "notes_on_the_results": {"notes": ["By their coarse meshes of k-points, the list's energies can be several meV off.", "The magnetic order is undecided, since the lowest states are too close to rank with confidence. One of them has a net moment of 3.7 μB per formula unit, and the values are for another. Spins are parallel out to 4.34 Å, and opposed in all of the Fe–Ni pairs at 4.46 Å and in none of the Fe–Fe pairs at 5.05 Å. The spins form (001) layers 1.2 to 3.9 Å apart, two up and two down.", "This is the lowest state found from 13 collinear starts. The list's distances and energies, per Fe or Ni atom, are from rougher runs with fewer k-points, on the structure relaxed from parallel spins. With the two compared states relaxed and with the full k-points, this state lies 1.1 meV per Fe or Ni atom below parallel spins. The list leaves out further states, from +82 up."]}}